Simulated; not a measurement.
{"formula": "BiPS4", "space_group": "Ibca", "property": "surface energy and band edges", "of": {"face": "(1 0 1)", "termination": "BiS4, with S at 0.18 Å beneath it as cut"}, "method": {"name": "r²SCAN+rVV10 on a slab, with HSE06 for the band edges that are marked so", "program": "dft", "known_error": "In our tests on ten faces, ionisation energies were on average 0.4 eV off in HSE06 and 0.8 in r²SCAN, and up to 1.1 and 1.7 too low (MgO), and seven faces' affinities 0.3 and 0.4 eV off on average, and up to 0.9 and 1.2; the surface energy is untested."}, "notes": ["The slab is bare and stoichiometric. A learned potential (PET-OMat) chose its cut and starting positions, from which r²SCAN+rVV10 relaxed it, with its middle held. A reconstruction may have been missed.", "The remaining notes are on the crystal's structure and ground state.", "Without spin–orbit coupling, the gap in r²SCAN+rVV10 of a compound of Pb, Bi or Po can be far wider than the real one, as it is in PbTe and Bi₂Te₃.", "With spin–orbit coupling a gap in r²SCAN+rVV10 is usually too narrow, so it needn't be nearer the real one than the gap without."], "caution": "The crystal's structure or ground state is in some doubt; see the notes after the results.", "structure": {"cell": {"a": 11.058, "b": 10.6, "c": 19.535}, "sites": [["Bi", "8e", 0, 0.25, 0.1059], ["Bi", "8e", 0, 0.25, 0.3624], ["P", "8c", 0.0366, 0, 0.25], ["P", "8d", 0.25, 0.2814, 0], ["S", "16f", 0.0707, 0.0046, 0.6646], ["S", "16f", 0.0958, 0.1108, 0.4964], ["S", "16f", 0.1409, 0.1584, 0.2578], ["S", "16f", 0.2404, 0.1738, 0.0864]], "relaxed_in": "r²SCAN+rVV10", "starting_structure": "a measured one from the Crystallography Open Database", "slab": {"atoms": 144, "thickness_A": 28.9, "surface_cell": {"a": 10.6, "b": 12.41, "gamma": 115.3}}}, "values": {"surface_energy_J_per_m2": 0.24, "ionisation_energy_eV": 6.15, "electron_affinity_eV": 4.37, "ionisation_energy_hse06_eV": 6.52, "electron_affinity_hse06_eV": 4.24, "gap_at_face_eV": 1.78, "tensile_surface_stress_averaged_over_directions_N_per_m": 0.0, "outer_atoms_move_out_from_slab_middle_A": {"S": {"least": -0.18, "greatest": 0.14}, "Bi": -0.5}}, "ground_state": {"method": "r²SCAN+rVV10", "program": "dft", "energy_above_hull_meV_per_atom": 0, "magnetic_order": "none"}, "notes_on_the_results": {"notes": ["The cut breaks 5.0 Bi–S (2.80 to 3.15 Å) bonds per nm², besides 1.7 Bi–S (3.19 Å) contacts, for the two new faces together.", "The values leave out spin–orbit coupling, which takes the crystal's gap from 1.78 to 1.40 eV, and can move both band edges.", "The remaining notes are on the crystal's structure and ground state.", "An estimate puts this formula's other structure higher. It rests on a stored DFT result in the DFT code's r²SCAN+D4, shifted by a fit to the scale of the DFT code's r²SCAN+rVV10. Only the shift depends on a structure that a learned potential relaxed.", "The ground state's band edges weren't searched for again with spin–orbit coupling, so its gap with that may be too wide."]}, "run_times": {"this_property": ["The learned potential PET-OMat, first guess at the structure, which DFT may not use (48 atoms): 11 s on 4 vCPUs (AMD EPYC).", "The learned potential PET-OMat, screening and relaxations of candidate slabs, 4 runs: from 2.3 min (at most 128 atoms, 1 face) to 10 min (at most 128 atoms, 9 faces) on 16 vCPUs (AMD EPYC), summing to 24 min.", "r²SCAN+rVV10 relaxation in a fixed cell, 6 runs (4 k-points, cell with vacuum): from 63 s (96 atoms, 7 steps) to 5.4 min (144 atoms, 8 steps) on 16 vCPUs (Intel Xeon), summing to 19 min.", "r²SCAN+rVV10 single point, 13 runs: from 11 s (48 atoms, 12 k-points) to 2.1 min (144 atoms, 4 k-points, cell with vacuum) on 16 vCPUs (Intel Xeon), summing to 11 min.", "r²SCAN+rVV10 single point with band energies, 5 runs: from 10 s (48 atoms, 12 k-points, bands at 1 k-point) to 5.5 min (144 atoms, 4 k-points, bands at 14 k-points, cell with vacuum) on 16 vCPUs (Intel Xeon), summing to 14 min.", "HSE06 single point with band energies (48 atoms, 9 k-points, bands at 2 k-points): 63 s on 32 vCPUs (AMD EPYC).", "HSE06 single point, 3 runs (96 atoms, cell with vacuum): from 1.9 min (1 k-point) to 3.1 min (2 k-points) on 16 vCPUs (Intel Xeon), summing to 7.3 min.", "Together these used 21 vCPU-hours.", "These runs were for 3 cuts of its faces together."]}}